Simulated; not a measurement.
{"formula": "SrEr2S4", "space_group": "Pnma", "property": "Bader charges", "method": {"name": "r²SCAN, with Bader's analysis of the density", "program": "our DFT code", "known_error": "In our tests on ten compounds of lanthanides with 4f in the core, our DFT code's charge on the lanthanide was 0.03 to 0.08 e higher than VASP's, and no other element's differed by more."}, "notes": ["A Bader charge is not an oxidation state: in a salt it's usually smaller, and in an alloy it also counts how the atoms share the space.", "Our own script averages the atoms' charges, and gives any maximum of the density on a bond between two like atoms of a non-metal or metalloid to those atoms.", "The remaining notes are on the crystal's structure and ground state.", "Er is calculated as trivalent, with its 4f electrons held in the core, so their moment and levels are left out. Its PAW file is pslibrary's, regenerated with an added f projector that was set by agreement with VASP.", "The gap in r²SCAN is usually too narrow, but the 4f levels that are left out, above all Pr's and Tb's, can really lie inside a wide gap, and make the real one narrower still."], "values": {"mean_charges_e": {"Sr": 1.56, "Er": 1.98, "S": -1.38}, "mean_basin_volumes_Å3": {"Sr": 18.8, "Er": 14.8, "S": 30.0}}, "structure": {"cell": {"a": 11.975, "b": 3.95, "c": 14.222}, "sites": [["Sr", "4c", 0.2412, 0.25, 0.1627], ["Er", "4c", 0.0649, 0.25, 0.3895], ["Er", "4c", 0.0819, 0.25, 0.8999], ["S", "4c", 0.0867, 0.25, 0.5773], ["S", "4c", 0.2941, 0.25, 0.8288], ["S", "4c", 0.3722, 0.25, 0.5276], ["S", "4c", 0.475, 0.25, 0.2841]], "relaxed_in": "r²SCAN", "starting_structure": "a calculated one from the Materials Project"}, "ground_state": {"method": "r²SCAN", "program": "our DFT code", "energy_above_hull_meV_per_atom": 0, "magnetic_order_without_4f_moments": "none"}, "run_times": {"this_property": ["Our DFT code, r²SCAN single point with Bader charges (28 atoms, 56 k-points): 27 s on 16 vCPUs (AMD EPYC)."]}}